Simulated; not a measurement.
{"formula": "Na3RhO4", "space_group": "P2/c", "property": "altermagnetism and spin splitting", "method": {"name": "r²SCAN", "program": "dft", "known_error": "Its classing of a given order agreed with a second analysis for all 137 antiferromagnets in our tests, so it is as sure as the calculated order and structure."}, "notes": ["These values belong to the calculated collinear order, which may well not be the real one, and another order would have others.", "The remaining notes are on the crystal's structure and ground state.", "Without a U, r²SCAN can turn an insulating oxide or halide with moments into a metal.", "r²SCAN can give a metal moments that are too large, or that the real one lacks, and can choose the wrong order."], "caution": "The crystal's structure or ground state is in some doubt; see the notes after the results.", "values": {"is_altermagnet": false, "largest_spin_moment_within_a_sphere_μB": 0.84}, "structure": {"cell": {"a": 5.653, "b": 6.425, "c": 5.38, "beta": 109.76}, "sites": [["Na", "2e", 0, 0.1189, 0.25], ["Na", "2e", 0, 0.619, 0.25], ["Na", "2f", 0.5, 0.3809, 0.25], ["Rh", "2f", 0.5, 0.8729, 0.25], ["O", "4g", 0.2765, 0.3324, 0.5381], ["O", "4g", 0.3045, 0.1007, 0.9971]], "relaxed_in": "r²SCAN", "starting_structure": "a calculated one from the Alexandria database"}, "ground_state": {"method": "r²SCAN", "program": "dft", "energy_above_hull_meV_per_atom": 18, "magnetic_order": "antiferromagnetic", "kind_of_order_is_decided_in_this_method": false}, "notes_on_the_results": {"notes": ["In the calculated order, spins are parallel out to 5.50 Å, and opposed in all of the Rh–Rh pairs at 5.62 Å and in all at 5.65 Å. The real crystal's pattern can be another.", "It isn't an altermagnet, since a translation takes one spin's atoms to the other's, which makes the two spins' bands the same at every k-point. None of the orders that were searched is one.", "The remaining notes are on the crystal's structure and ground state.", "The crystal lies 18 meV per atom above another structure of this formula, one from our own calculations in space group C2/m.", "The magnetic order is undecided, since the lowest states are too close to rank with confidence.", "The ground state leaves out spin–orbit coupling, which is strong on Rh, and can change or remove the moments, and with them the order and any gap."]}}